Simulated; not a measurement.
{"formula": "K3Pr2AcO6", "space_group": "C2/m", "property": "relaxed structure and formation energy", "method": {"name": "r²SCAN", "program": "our DFT code", "known_error": "On compounds of trivalent lanthanides with 4f in the core in our tests, it missed measured volumes by 1.5% and five formation enthalpies by 0.1 eV per atom on average."}, "notes": ["A learned potential took the relaxation's first steps, and DFT finished it. No distortion of lower symmetry was looked for, except any that an order of spins or orbitals brings, so the crystal may be unstable against one.", "The values with spin–orbit coupling rest on a further run, with no atom moved. All the others leave it out.", "The hull is built from a list of measured and predicted phases of these elements, in the same method. Most of those were relaxed by a learned potential and then loosely by DFT, which in a few left the potential's cell as it was.", "A label such as K1 counts that element's sites, in the structure's order.", "The formation energy is relative to bcc K, double hcp Pr, fcc Ac and O₂ molecules.", "Our list of phases has no other structure of this formula, so none was compared.", "Pr is calculated as trivalent, with its 4f electrons held in the core, so their moment and levels are left out. Its PAW file is pslibrary's, regenerated with an added f projector that was set by agreement with VASP.", "Holding 4f in the core leaves false steps in formation energy from one lanthanide to the next. In our tests against measurement, and relative to La₂O₃, the sesquioxides in plain r²SCAN are bound too weakly by 0.4 eV for each Pr, 0.25 for Nd and 0.1 for Sm, and too strongly by up to 0.1 for Tb to Er and 0.2 for Tm. Gd's and Lu's, with 4f in the valence, are 0.15 and 0.2 too weak on that scale. The steps are smaller in alloys. The energy above the hull mostly cancels these steps. A frozen 4f shell overstates the lanthanides' contraction. In our r²SCAN tests against measured cells, insulators' volumes were typically 2% too large with Pr or Nd and 1 to 2% too small with Dy to Tm, against 0.5% too large with Y, La or Lu. Pr's filled 4f level can really lie above the anions' bands, and narrow the gap greatly. Pr₂O₃'s measured optical gap is 3.9 eV (quoted by Boust et al., arXiv:2110.00400), while in our test HSE06 gave 5.3 with Pr's 4f shell frozen.", "Actinium has no stable isotope, so this crystal is radioactive.", "The gap in r²SCAN is usually too narrow, unless a real 4f level lies inside it.", "With spin–orbit coupling a gap in r²SCAN is usually too narrow, so it needn't be nearer the real one than the gap without.", "Its values with spin–orbit coupling are our DFT code's without it, plus the changes that VASP finds in r²SCAN, since our DFT code can't add it with our PAW files that hold 4f electrons in the core."], "structure": {"cell": {"a": 6.454, "b": 11.181, "c": 6.616, "beta": 108.95}, "sites": [["K", "2a", 0, 0, 0], ["K", "4g", 0, 0.3305, 0], ["Pr", "4h", 0, 0.1665, 0.5], ["Ac", "2d", 0, 0.5, 0.5], ["O", "4i", 0.2223, 0, 0.696], ["O", "8j", 0.2365, 0.3286, 0.6953]], "relaxed_in": "r²SCAN", "before_relaxation": {"source": "a calculated one from the Alexandria database", "space_group": "C2/m", "cell": {"a": 6.478, "b": 11.225, "c": 6.696, "beta": 108.76}, "sites": [["K", "2a", 0, 0, 0], ["K", "4g", 0, 0.3301, 0], ["Pr", "4h", 0, 0.1666, 0.5], ["Ac", "2d", 0, 0.5, 0.5], ["O", "4i", 0.2216, 0, 0.6933], ["O", "8j", 0.2354, 0.3287, 0.6927]]}}, "values": {"formation_energy_eV_per_atom": -2.779, "energy_above_hull_meV_per_atom": 3, "band_gap_eV": 4.01, "gap_is_direct": false, "least_direct_gap_eV": 4.06, "density_g_per_cm3": 5.31, "volume_Å3_per_atom": 18.82, "magnetic_order_without_4f_moments": "none", "formation_energy_with_spin_orbit_eV_per_atom": -2.77, "band_gap_with_spin_orbit_eV": 3.89, "least_direct_gap_with_spin_orbit_eV": 3.89, "dimensions_of_bonding": 3, "is_polar": false, "nearest_neighbours_Å": {"Pr–O": 2.45, "Ac–O": 2.53, "K–O": 2.81}, "neighbours": {"K1": "6 O (2 at 2.82 and 4 at 2.90 Å) [KO₆ octahedron, angles 80 to 100°]", "K2": "6 O (2 at 2.81, 2 at 2.90 and 2 at 2.92 Å) [KO₆ octahedron, angles 80 to 101°]", "Pr": "6 O at 2.45 Å [PrO₆ octahedron, angles 81 to 97°]", "Ac": "6 O at 2.53 Å [AcO₆ octahedron, angles 81 to 99°]", "O1": "2 Pr at 2.45 Å, 1 Ac at 2.53 Å and 3 K (1 at 2.82 and 2 at 2.92 Å)", "O2": "2 Pr at 2.45 Å, 1 Ac at 2.53 Å and 3 K (1 at 2.81 and 2 at 2.90 Å)"}, "shortest_distances_of_other_pairs_Å": {"K–K": 3.7, "Pr–Pr": 3.72, "Pr–Ac": 3.73, "K–Pr": 3.78, "K–Ac": 3.8}, "lowest_mixture_of_other_formulas": [{"formula": "KPrO2", "space_group": "R-3m", "share_of_atoms": 0.667, "formation_energy_eV_per_atom": -2.785, "structure_is_from": "the Materials Project"}, {"formula": "KAcO2", "space_group": "R-3m", "share_of_atoms": 0.333, "formation_energy_eV_per_atom": -2.775, "structure_is_by_analogy": true}], "energy_above_that_mixture_meV_per_atom": 3}, "notes_on_the_results": {"notes": ["Through its 6 O, Pr shares edges with 3 Pr and 3 Ac. Through its 6 O, Ac shares edges with 6 Pr. That count leaves out K.", "No moments survive from a start with parallel spins.", "The band gap is indirect, from Γ to the zone-boundary point k = (0, 1, 0). The least direct gap lies at the zone-boundary point k = (0, 1, 0). Here k is in the reciprocal axes of the conventional cell.", "In VASP's r²SCAN, the gap with spin–orbit coupling is 3.90 eV, against 4.02 eV without it. Its band edges weren't searched for again with spin–orbit coupling, so its gap with that may be too wide."]}, "run_times": {"relaxation_and_ground_state": ["The learned potential PET-OMat, first guess at the structure, which DFT may not use (12 atoms): 10 s on 4 vCPUs (AMD EPYC).", "Our DFT code, r²SCAN single point, 2 runs (12 atoms): 34 s (192 k-points) and 47 s (36 k-points, spin-polarised) on 4 vCPUs (Intel Xeon).", "Our DFT code, r²SCAN relaxation (12 atoms, 36 k-points, 6 steps): 72 s on 4 vCPUs (Intel Xeon).", "Our DFT code, r²SCAN single point with band energies (12 atoms, 36 k-points, bands at 118 k-points): 14 s on 16 vCPUs (Intel Xeon).", "Our DFT code, r²SCAN single point with band energies, 2 runs (12 atoms, 36 k-points): 27 s (bands at 27 k-points) and 30 s (bands at 47 k-points) on 4 vCPUs (Intel Xeon)."]}}